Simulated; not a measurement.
{"formula": "Ba3Sr4Ca2", "space_group": "C2/m", "property": "Bader charges", "method": {"name": "r²SCAN, with Bader's analysis of the density", "program": "our DFT code", "known_error": "In our tests on over 100 crystals, our DFT code's and VASP's mean charges of an element differed by 0.01 e in the median, and by about 0.3 e at most, in perchlorates, where our DFT code's match a calculation with all the electrons."}, "notes": ["Sites are numbered by element in the order of the structure's list, and are given only where an element's atoms differ by 0.05 e or more.", "A Bader charge is not an oxidation state: in a salt it's usually smaller, and in an alloy it also counts how the atoms share the space.", "Our own script averages the atoms' charges, and gives any maximum of the density on a bond between two like atoms of a non-metal or metalloid to those atoms."], "caution": "Some of these results are doubtful; see the notes after them.", "structure": {"cell": {"a": 20.72, "b": 4.681, "c": 10.957, "beta": 106.52}, "sites": [["Ba", "2a", 0, 0, 0], ["Ba", "4i", 0.1164, 0, 0.6984], ["Sr", "4i", 0.2216, 0, 0.3341], ["Sr", "4i", 0.4372, 0, 0.6454], ["Ca", "4i", 0.3213, 0, 0.9752]], "relaxed_in": "r²SCAN", "starting_structure": "a calculated one from the Alexandria database"}, "values": {"mean_charges_e": null}, "ground_state": {"method": "r²SCAN", "program": "our DFT code", "energy_above_hull_meV_per_atom": 16, "magnetic_order": "antiferromagnetic", "kind_of_order_is_decided_in_this_method": false}, "notes_on_the_results": {"notes": ["A run for this analysis departs from the ground state's: a moment differs by 0.15 μB. So one of the two isn't converged, or they are in different states. For that reason its figures, which follow, don't count as the crystal's values.", "Bader charges, in e, as each element's mean: Ba +0.49, Sr +0.05 and Ca −0.79.", "The density has maxima away from the nuclei, whose 0.08 electrons per formula unit belong to no atom.", "Where an element's atoms differ, their charges by site are: Ba1 +0.57, Ba2 +0.45, Sr1 +0.26 and Sr2 −0.17.", "The atoms' regions have mean volumes, in Å³, of: Ba 50.8, Sr 55.1 and Ca 67.2.", "The remaining notes are on the crystal's structure and ground state.", "The magnetic order is undecided, since the runs disagree on how the lowest states rank. Only some starts reach its moments, and DFT often gives such a metal moments that the real one lacks, so this one's may not be real."]}, "run_times": {"this_property": ["Our DFT code, r²SCAN single point with Bader charges (18 atoms, 108 k-points, spin-polarised): 18 min on 16 vCPUs (AMD EPYC)."]}}